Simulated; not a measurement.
{"formula": "CeBiFe2O6", "space_group": "Pc", "property": "refractive index and optical absorption", "method": {"name": "r²SCAN+U by independent particles, moved to HSE06's gap, without excitons, local fields, phonons or spin–orbit coupling", "program": "dft", "known_error": "We have no test on magnets, and in our tests on 54 other crystals with direct gaps over 1.2 eV, it missed the refractive index measured below the gap by 3% on average."}, "notes": ["Spin–orbit coupling, which is left out, splits a partly filled f shell, and may change the gap and this spectrum markedly.", "The onsets share the error of HSE06's gap. In our tests on 44 magnetic insulators of 3d metals, HSE06 missed the measured gap, mostly an edge of absorption, by 0.7 eV on average, and was usually too wide.", "The remaining notes are on the crystal's structure and ground state.", "In our tests on oxides, the gap in r²SCAN with a U missed measured ones by 0.5 eV on average, and was about as often too wide as too narrow.", "With spin–orbit coupling a gap in r²SCAN+U is usually too narrow, so it needn't be nearer the real one than the gap without.", "r²SCAN+U can choose the wrong magnetic order, or give one to a crystal that really has none."], "caution": "Some of these results are doubtful; see the notes after them.", "values": {"refractive_index_at_long_wavelengths": 2.32, "electronic_permittivity": 5.39, "refractive_index_at_589_nm": 2.42, "refractive_index_at_589_nm_by_polarisation": {"perpendicular to the ab plane": 2.41, "along b": 2.41, "along a": 2.44}, "birefringence_at_long_wavelengths": 0.025, "birefringence_at_589_nm": 0.036, "abbe_number": null, "onset_of_direct_absorption_at_1_per_μm_eV": 2.37, "onset_above_band_gap_eV": 0.16, "onset_of_direct_absorption_at_10_per_μm_eV": 4.3, "direct_absorption_at_589_nm_per_μm": 0, "efficiency_of_an_ideal_solar_cell_0.5_μm_thick_by_direct_absorption_percent": 6.0}, "structure": {"cell": {"a": 5.468, "b": 5.642, "c": 9.557, "beta": 124.72}, "sites": [["Ce", "2a", 0, 0.2061, 0], ["Bi", "2a", 0.4951, 0.303, 0.485], ["Fe", "2a", 0.2615, 0.2472, 0.7515], ["Fe", "2a", 0.7628, 0.2485, 0.2515], ["O", "2a", 0.051, 0.4405, 0.2266], ["O", "2a", 0.1063, 0.2252, 0.5044], ["O", "2a", 0.4389, 0.2764, 0.0048], ["O", "2a", 0.5153, 0.0442, 0.2994], ["O", "2a", 0.6088, 0.4596, 0.8011], ["O", "2a", 0.9295, 0.0461, 0.7114]], "relaxed_in": "r²SCAN+U (U = 1 eV on Ce and 2.5 eV on Fe)", "starting_structure": "a calculated one from the Alexandria database"}, "ground_state": {"method": "r²SCAN+U", "program": "dft", "energy_above_hull_meV_per_atom": 40, "magnetic_order": "ferrimagnetic"}, "notes_on_the_results": {"notes": ["Every transition is moved up by 1.60 eV, which makes the least direct gap 2.30 eV, as in HSE06. The band gap in HSE06 is 2.21 eV, and without a phonon or the flip of a spin nothing is absorbed between the two.", "The transition across r²SCAN+U's least direct gap, at Γ, is forbidden or nearly so: its Kane energy 2|p|²/m is under 0.01 eV. No transition at that point up to 3.0 eV higher has a mean Kane energy of 1 eV.", "The polarisations' onsets lie close together: their spread, from where one reaches 1 per μm to where all do, is 0.03 eV.", "Up to 9 eV, the mean ε₂, smoothed by 0.1 eV, has peaks of 0.36 at 2.5 eV and 8.3 at 6.0 eV.", "The mean index rises by 0.0055 from 656 to 486 nm, for an Abbe number of 256.9, which doesn't count, since the crystal absorbs at or near those wavelengths.", "Sunlight (AM1.5G) offers 10.5 mA/cm² above the band gap of 2.21 eV, of which a film 500 nm thick on a mirror, with no reflection at its front, absorbs 3.5 by direct transitions. With only the radiative loss of a perfect absorber with that gap, a film's efficiency would be 6.0%. That is as uncertain as the absorption near the edge.", "The shift exceeds the gap that it corrects, so the strength of the absorption near the edge is uncertain. Where that absorption is strong, the index is uncertain too, even at long wavelengths. In a magnet one shift for all transitions is crude, and those within an ion's own shell, which colour many such crystals, are missing. With Bi, spin–orbit coupling could lower the edge by anything from almost nothing to about 1.2 eV, and no value from this spectrum is corrected for that. If p, d or f levels of Bi form a band edge, spin–orbit coupling mixes them, which can brighten a weak or forbidden transition, though not one that parity forbids. r²SCAN+U misplaces the f levels of Ce, so the transitions from or to them are unreliable.", "The remaining notes are on the crystal's structure and ground state.", "The crystal's relaxation moved far from the starting structure.", "The crystal's relaxation began in space group P2_1/c with 20 atoms in the primitive cell, and didn't keep that symmetry."]}, "run_times": {"this_property": ["HSE06 single point with band energies (20 atoms, 36 k-points, bands at 8 k-points, spin-polarised): 25 min on 16 vCPUs (Intel Xeon).", "r²SCAN+U single point with independent-particle optics, 2 runs (20 atoms, 160 k-points, spin-polarised): 1.7 min (1 k-point for the optics, 70 empty bands) and 14 min (99 empty bands, k·p interpolation between the k-points) on 16 vCPUs (AMD EPYC).", "Together these used 11 vCPU-hours."]}}